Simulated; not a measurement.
{"formula": "AuAlTe2", "space_group": "Cc", "property": "spin–orbit splittings at the band edges", "method": {"name": "r²SCAN with spin–orbit coupling", "program": "dft", "known_error": "In our tests on 11 semiconductors with no atom heavier than tellurium, r²SCAN's split-off energies were typically 5% under the measured ones (in Carrier and Wei, arXiv:cond-mat/0403409), while its gaps are usually too narrow, and its spin splittings have had only one test against measurement (Sakano et al., arXiv:1205.3005)."}, "notes": ["The bands, and so the gap, were made self-consistent with spin–orbit coupling, with no atom moved.", "Coordinates of k are in the reciprocal axes of the conventional cell.", "The remaining notes are on the crystal's structure and ground state.", "Without spin–orbit coupling, a narrow gap in r²SCAN+rVV10 of a compound of Sb, Te, Hg or Tl can be too wide as well as too narrow.", "With spin–orbit coupling a gap in r²SCAN+rVV10 is usually too narrow, so it needn't be nearer the real one than the gap without."], "caution": "Some of these results are doubtful; see the notes after them.", "values": {"r²SCAN_gap_without_the_coupling_eV": 1.2, "r²SCAN_gap_with_the_coupling_eV": 1.1, "valence_top_at": "near k = (0.01, 0, −0.02)", "conduction_bottom_at": "Γ", "valence_spin_splitting_meV": 8, "valence_spin_splitting_coefficient_α_eV_Å": 0.2, "conduction_spin_splitting_meV": 0, "conduction_spin_splitting_coefficient_α_eV_Å": 0.11}, "structure": {"cell": {"a": 8.422, "b": 11.79, "c": 6.274, "beta": 129.71}, "sites": [["Au", "4a", 0, 0.2252, 0], ["Al", "4a", 0.0974, 0.243, 0.6879], ["Te", "4a", 0.332, 0.0997, 0.1369], ["Te", "4a", 0.3643, 0.3815, 0.7409]], "relaxed_in": "r²SCAN+rVV10", "starting_structure": "a calculated one from the Alexandria database"}, "ground_state": {"method": "r²SCAN+rVV10", "program": "dft", "energy_above_hull_meV_per_atom": 44, "magnetic_order": "none"}, "notes_on_the_results": {"notes": ["Without the coupling, the valence edge at Γ has three levels within 972 meV. With it, the second pair of levels there lies 819 meV lower than the first, and the third 1.26 eV lower. The closest fit to one threefold level has a split-off energy of 570 meV. That doesn't count as a value, since levels so far apart may be unrelated, and fit by chance.", "Without the coupling, the conduction edge isn't a threefold level that lies clear of the other bands, so it gets no split-off energy.", "Spins at the valence edge: the band's two branches lie 7.6 meV apart. The edge lies 0.023 Å⁻¹ from Γ, where time reversal makes them meet, and 1.6 meV higher than the band there. Near Γ they part by 2αk, with a linear coefficient α of 0.20 eV Å roughly along [0 0 1], 0.09 along [0 1 0], and next to nothing at right angles to both. The spins mix Rashba's pattern with Dresselhaus's. Their component along any one axis makes up at most 82% of their squared length, with each direction of k weighted by its splitting squared. Rashba's pattern makes up 66% of the spins' squared length, with the same weights.", "Spins at the conduction edge: the band's two branches lie within 1 meV of each other. Near Γ they part by 2αk, with a linear coefficient α of 0.11 eV Å roughly across [1 0 3] and next to nothing along it. The spins turn the opposite way to k as k goes round the point, in Dresselhaus's pattern. Their component along any one axis makes up at most 54% of their squared length, with each direction of k weighted by its splitting squared. Rashba's pattern makes up 3% of the spins' squared length, with the same weights.", "The remaining notes are on the crystal's structure and ground state.", "Another structure of this formula, one from OQMD in space group Ibam, lies 37 meV per atom below the crystal."]}, "run_times": {"this_property": ["r²SCAN single point, 2 runs (8 atoms): 12 s (36 k-points) and 23 s (175 k-points) on 4 vCPUs (AMD EPYC).", "r²SCAN single point with band energies, 2 runs (8 atoms, 36 k-points): 7 s (bands at 5 k-points) and 27 s (bands at 92 k-points) on 4 vCPUs (AMD EPYC).", "r²SCAN+SOC single point with band energies (8 atoms, 36 k-points, with a search for the band edges over many further k-points): 35 s on 16 vCPUs (AMD EPYC).", "Together these used 14 vCPU-minutes."]}}